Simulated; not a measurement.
{"formula": "LiAcTh2N4", "space_group": "Cmcm", "property": "effective masses", "method": {"name": "r²SCAN without spin–orbit coupling or phonons, as the bare bands' conductivity masses, averaged over each edge's carriers at 300 K", "program": "The DFT code and BoltzTraP2 26.3.1", "known_error": "We have no test on the bands of thorium, whose masses depend strongly on the functional."}, "notes": ["A carrier's mass is the harmonic mean over directions.", "The distance to the next band is the least at one k-point, among the states within 0.1 eV of the edge.", "In reality an actinide's 5f bands are much changed by spin–orbit coupling and by correlation, which are left out, so the figures for any edge that is made of them are only a rough guide.", "Coordinates of k are in the reciprocal axes of the conventional cell.", "The remaining notes are on the crystal's structure and ground state.", "With spin–orbit coupling a gap in r²SCAN is usually too narrow, so it needn't be nearer the real one than the gap without."], "values": {"electron_mass_mₑ": 0.65, "electron_masses_by_direction_mₑ": {"along a": 0.47, "along b": 0.67, "along c": 1.0}, "electron_density_of_states_mass_mₑ": 0.68, "effective_density_of_conduction_states_at_300_K_per_cm3": 1.4e+19, "conduction_bottom_at": "zone-boundary point k = (0, 1, 0)", "distance_to_the_next_conduction_band_eV": 0.38, "hole_mass_mₑ": 0.86, "hole_masses_by_direction_mₑ": {"along a": 0.6, "along b": 0.77, "along c": 1.9}, "hole_density_of_states_mass_mₑ": 1.7, "effective_density_of_valence_states_at_300_K_per_cm3": 5.6e+19, "valence_top_at": "zone-boundary point k = (0.5, 0.5, 0)", "distance_to_the_next_valence_band_eV": 0.07}, "structure": {"cell": {"a": 3.69, "b": 11.975, "c": 11.966}, "sites": [["Li", "4c", 0, 0.1666, 0.25], ["Ac", "4c", 0, 0.8982, 0.25], ["Th", "8f", 0, 0.3673, 0.5599], ["N", "4a", 0, 0, 0], ["N", "4c", 0, 0.5548, 0.25], ["N", "8f", 0, 0.2594, 0.1117]], "relaxed_in": "r²SCAN", "starting_structure": "a calculated one from the Alexandria database"}, "ground_state": {"method": "r²SCAN", "program": "dft", "energy_above_hull_meV_per_atom": 0, "magnetic_order": "none"}, "notes_on_the_results": {"notes": ["The remaining notes are on the crystal's structure and ground state.", "At its size, the gap in r²SCAN is typically 20 to 40% too narrow, by our tests, and can be under half the real one."]}, "run_times": {"this_property": ["r²SCAN single point with band energies, 6 runs (16 atoms, 80 k-points): from 11 s (bands at 50 k-points) to 31 s (bands at 249 k-points) on 16 vCPUs, summing to 2.0 min.", "BoltzTraP2, band interpolation and Boltzmann transport (16 atoms, 6 bands, 724 irreducible k-points): 23 s on 4 vCPUs (AMD EPYC).", "Together these used 33 vCPU-minutes."]}}